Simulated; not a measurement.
{"formula": "V4Cr3", "space_group": "R-3m", "property": "Bader charges", "method": {"name": "r²SCAN, with Bader's analysis of the density", "program": "our DFT code", "known_error": "In our tests on over 100 crystals, our DFT code's and VASP's mean charges of an element differed by 0.01 e in the median, and by about 0.3 e at most, in perchlorates, where our DFT code's match a calculation with all the electrons."}, "notes": ["Sites are numbered by element in the order of the structure's list, and are given only where an element's atoms differ by 0.05 e or more.", "A Bader charge is not an oxidation state: in a salt it's usually smaller, and in an alloy it also counts how the atoms share the space.", "Our own script averages the atoms' charges, and gives any maximum of the density on a bond between two like atoms of a non-metal or metalloid to those atoms.", "Electrons between the atoms, as in an electride, count as an atom's unless the density has a maximum there.", "The remaining notes are on the crystal's structure and ground state.", "r²SCAN puts the magnetic metals Cr, Fe and Co too low in energy beside many of their compounds, so one that has been made can seem unstable, most of all where that element is among its competing phases.", "r²SCAN can give a metal moments that are too large, or that the real one lacks, and can choose the wrong order."], "caution": "The crystal's structure or ground state is in some doubt; see the notes after the results.", "values": {"mean_charges_e": {"V": 0.31, "Cr": -0.41}, "charges_of_unlike_sites_e": {"Cr1": -0.57, "Cr2": -0.34}, "mean_basin_volumes_Å3": {"V": 11.8, "Cr": 13.8}}, "structure": {"cell": {"a": 4.081, "c": 18.394}, "sites": [["V", "6c", 0, 0, 0.2871], ["V", "6c", 0, 0, 0.4288], ["Cr", "3a", 0, 0, 0], ["Cr", "6c", 0, 0, 0.1422]], "relaxed_in": "r²SCAN", "starting_structure": "a calculated one from the Alexandria database"}, "ground_state": {"method": "r²SCAN", "program": "our DFT code", "energy_above_hull_meV_per_atom": 56, "magnetic_order": "antiferromagnetic"}, "notes_on_the_results": {"notes": ["The remaining notes are on the crystal's structure and ground state.", "Another structure of this formula, one from Alexandria in space group Cm, lies 13 meV per atom below the crystal."]}, "run_times": {"this_property": ["Our DFT code, r²SCAN single point with Bader charges (7 atoms, 1,323 k-points, spin-polarised): 60 s on 16 vCPUs (AMD EPYC)."]}}